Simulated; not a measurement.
{"formula": "Tl3PbNi2F9", "space_group": "P-3m1", "property": "electric field gradients and quadrupole couplings", "method": {"name": "r²SCAN+U (U = 2.4 eV on Ni)", "program": "our DFT code", "known_error": "In our tests on 74 crystals, none a known magnet or with a U, 83 quadrupole couplings lay typically 10% from the measured ones, but small ones can be far off, and in four salts with nearly degenerate d orbitals Fe's Mössbauer splittings were mostly 1.6 to 3 times too large."}, "notes": ["The gradients are for atoms at rest. Vzz is the tensor's principal value of largest size. A coupling is the size of eQVzz/h, for the isotope's tabulated quadrupole moment Q (Stone, IAEA, INDC(NDS)-0833, 2021). A site's number counts its element's sites in the structure's order.", "Spin–orbit coupling is left out, which can move the gradients at and beside Tl and Pb. In our tests it moved some heavy elements' by next to nothing, and Bi's in Bi₂Se₃ by over half.", "The gradient at Ni is less sure than the known error says. In our repeats of gradients over 0.3 × 10²¹ V/m² that passed our other checks, our DFT code's and VASP's sizes differed by over a quarter at 17 of 48 sites of Ni and 12 of 44 of Ir, against 4% of all others.", "We haven't compared a gradient at Tl1, Tl2 and Pb with measurement, so the known error doesn't cover it.", "The gradients are those of the magnetic state, whose order, uneven filling of the orbitals or slight distortion can give a site a gradient or an asymmetry that the structure's symmetry forbids. Where it makes a site's atoms differ, the largest is given. An NQR line leaves out the hyperfine field of that order, which would split it.", "The remaining notes are on the crystal's structure and ground state.", "In our tests on five chlorides and bromides, the gap in r²SCAN with a U was up to 1.5 eV too narrow. We have tested no fluoride, whose gap may be several eV too narrow.", "With spin–orbit coupling a gap in r²SCAN+U is usually too narrow, so it needn't be nearer the real one than the gap without.", "r²SCAN+U can choose the wrong magnetic order, or give one to a crystal that really has none."], "caution": "The crystal's structure or ground state is in some doubt; see the notes after the results.", "structure": {"cell": {"a": 5.964, "c": 7.774}, "sites": [["Tl", "1a", 0, 0, 0], ["Tl", "2d", "1/3", "2/3", 0.2915], ["Pb", "1b", 0, 0, 0.5], ["Ni", "2d", "1/3", "2/3", 0.851], ["F", "3e", 0.5, 0, 0], ["F", "6i", 0.1767, 0.8233, 0.7045]], "relaxed_in": "r²SCAN+U (U = 2.4 eV on Ni)", "starting_structure": "a calculated one from the Alexandria database"}, "values": {"sites": {"Tl1": {"Vzz_1e21_V_per_m2": -1.25, "asymmetry": 0.0}, "Tl2": {"Vzz_1e21_V_per_m2": 1.67, "asymmetry": 0.0}, "Pb": {"Vzz_1e21_V_per_m2": -11.0, "asymmetry": 0.0}, "Ni": {"Vzz_1e21_V_per_m2": 0.125, "asymmetry": 0.0, "Vzz_axis": "along c", "isotope": "61Ni", "quadrupole_coupling_size_MHz": 0.488, "highest_NQR_line_MHz": 0.244}, "F1": {"Vzz_1e21_V_per_m2": 9.06, "asymmetry": 0.23}, "F2": {"Vzz_1e21_V_per_m2": 7.28, "asymmetry": 0.16}}}, "ground_state": {"method": "r²SCAN+U", "program": "our DFT code", "energy_above_hull_meV_per_atom": 27, "magnetic_order": "antiferromagnetic"}, "notes_on_the_results": {"notes": ["By Löwdin's projections, Ni's d orbitals hold 8.19 electrons, and dxy + dx²−y² − (dxz + dyz)/2 − dz² is −0.01, with z along the axis of Vzz. These counts move charge from anions to cations, so they compare only between sites with like neighbours, and to about 0.03 electron. A positive imbalance makes Vzz more positive, but uneven p orbitals, which aren't counted, often outweigh it.", "The remaining notes are on the crystal's structure and ground state.", "In rougher runs, whose k-points may differ, another magnetic order lies only 2.0 meV per Ni above the one that is given, and has a gap in r²SCAN+U that is about 0.3 eV narrower."]}, "run_times": {"this_property": ["Our DFT code, r²SCAN+U single point with electric field gradients (15 atoms, 240 k-points, spin-polarised): 27 s on 16 vCPUs (Intel Xeon).", "Our DFT code, r²SCAN+U single point (15 atoms, 240 k-points, spin-polarised): 13 s on 16 vCPUs (AMD EPYC).", "Together these used 11 vCPU-minutes."]}}